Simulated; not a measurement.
{"formula": "Ca2YAu3", "space_group": "Cmmm", "property": "surface energy and work function", "of": {"face": "(0 1 0)", "termination": "Ca, with Au at 0.19 Å beneath it as cut"}, "method": {"name": "r²SCAN on a slab", "program": "dft", "known_error": "In our r²SCAN tests, work functions were 0.2 eV too low on average and up to 0.7 (37 faces of 16 crystals), and five elements' mean surface energies within 21% of measurement; compounds' are untested."}, "notes": ["The surface stress is rough: in our test on one face of a metal, it went from 0.8 to 1.9 N/m with the mesh and the thickness.", "The cut breaks 22.1 Ca–Au (3.23 Å) and 11.0 Ca–Ca (3.56 Å) bonds per nm², for the two new faces together.", "The slab is bare and stoichiometric. A learned potential (PET-OMat) chose its cut and starting positions, from which r²SCAN relaxed it. A reconstruction may have been missed, and no other thickness was tried.", "The values leave out spin–orbit coupling."], "structure": {"cell": {"a": 5.075, "b": 15.42, "c": 3.57}, "sites": [["Ca", "4i", 0, 0.3311, 0], ["Y", "2a", 0, 0, 0], ["Au", "2c", 0.5, 0, 0.5], ["Au", "4j", 0, 0.1569, 0.5]], "relaxed_in": "r²SCAN", "starting_structure": "a calculated one from the Alexandria database", "slab": {"atoms": 12, "thickness_A": 15.4, "surface_cell": {"a": 3.57, "b": 5.07, "gamma": 90.0}}}, "values": {"surface_energy_J_per_m2": 0.71, "work_function_eV": 2.95, "tensile_surface_stress_averaged_over_directions_N_per_m": 0.3, "outer_atoms_move_out_from_slab_middle_A": {"Ca": -0.02}}, "ground_state": {"method": "r²SCAN", "program": "dft", "energy_above_hull_meV_per_atom": 29, "magnetic_order": "none"}, "run_times": {"this_property": ["The learned potential PET-OMat, first guess at the structure, which DFT may not use (6 atoms): 6 s on 4 vCPUs (AMD EPYC).", "The learned potential PET-OMat, screening and relaxations of candidate slabs, 3 runs (at most 112 atoms): from 50 s (1 face) to 2.8 min (13 faces) on 16 vCPUs (AMD EPYC), summing to 4.5 min.", "r²SCAN relaxation in a fixed cell, 5 runs (cell with vacuum): from 19 s (12 atoms, 88 k-points, 4 steps) to 3.8 min (48 atoms, 22 k-points, 5 steps) on 16 vCPUs (Intel Xeon), summing to 9.2 min.", "r²SCAN single point, 10 runs: from 22 s (6 atoms, 1,568 k-points) to 2.0 min (48 atoms, 48 k-points, cell with vacuum) on 16 vCPUs (Intel Xeon), summing to 9.2 min.", "Together these used 6.1 vCPU-hours.", "These runs were for 5 cuts of its faces together."]}}